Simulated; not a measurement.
{"step": "Ge• + H₂ → Ge–H + H", "site": "a dangling bond on Ge, backed by two Si and one Ge", "place": "0.9 Å into the Si₀.₇₅Ge₀.₂₅ from interface 1, relaxed Si₀.₇₅Ge₀.₂₅(001) under SiO₂", "stack": "SiO₂ on relaxed Si₀.₇₅Ge₀.₂₅(001)", "series": ["a molecule that passivates one dangling bond and frees an H atom (at H106, a dangling bond on Ge, backed by two Si and one Ge) in a stack of SiO₂ on relaxed Si₀.₇₅Ge₀.₂₅(001), by the molecule", "the step X• + H₂ → X–H + H (X is the site's own atom), at the dangling bonds in a stack of SiO₂ on relaxed Si₀.₇₅Ge₀.₂₅(001)", "X• + H₂ → X–H + H (X is the site's own atom), at the dangling bond that H106 leaves in a stack of SiO₂ on relaxed Si₀.₇₅Ge₀.₂₅(001), and in stacks of the same bonding, by the channel's share of Ge"], "model": "The clean cell has 212 atoms and is 11.0 × 11.0 Å in the plane. It repeats 18 Å of Si₀.₇₅Ge₀.₂₅ and 12 Å of amorphous SiO₂, with no vacuum. In the plane the Si₀.₇₅Ge₀.₂₅ has r²SCAN's lattice constant (a = 5.495 Å). The alloy is ordered, but its atoms that bond to the film's anions are all Si, and those that bear H are Ge. Its band edges are those of a 16-atom cell of another order, which in r²SCAN lay within 0.06 eV (about 10% of the gap) of the mean of six random 64-atom ones. The film is one small, fully bonded network of about 2.3 g/cm³, which stands in for the glass. The channel's atoms with one, two and three bonds to O number 5, 2 and 1 at interface 1, and 4, 3 and 2 at interface 2. The cell has the bonds of a model of SiO₂ on relaxed Si₀.₅Ge₀.₅(001). That is one of 48 networks that were annealed by switching bonds under a model of springs, with four H atoms on chosen sorts of site. The learned potential PET-MAD relaxed the lowest, and r²SCAN chose among eight for a low energy, a clean gap, a small field in the channel and a usual density. The cell was aged until 47 anneals and pushes with PET-MAD proposed nothing that r²SCAN put 0.01 eV lower. r²SCAN then relaxed its atoms and its period. A real interface has many local structures, and this is only one. The alloy's order has two planes of pure Si and two of half Ge in turn, which a trend with depth will follow.", "method": "Plane-wave PAW DFT in our DFT code, with waves that fade out about a cutoff of 510 eV and end at 561, the one k-point (¼, ¼, ¼) and 0.01 eV of Gaussian smearing. A model of springs sketched routes for this step, with its possible partners and the sides from which they meet. PET-MAD and another learned potential followed those, and proposed 3 routes. The meta-GGA r²SCAN took a single point at each one's top, and relaxed the ends of each, with all atoms free in a fixed lattice. It ran a climbing-image nudged elastic band of five inner images on 3 of them, and the one with about the lowest top is given, with a preference for the named bonds and for low ends. The screened hybrid HSE06 then relaxed that route's ends and band again. The values in the double range-separated hybrid HISS and the long-range corrected hybrid LC-ωPBE are single points on HSE06's structures. The values in r²SCAN+rVV10 and the GGA RPBE are single points on r²SCAN's structures. The periodic images of each stage's fitted dipole are removed by this study's own model of layered dielectrics. Every functional's start, top and end were solved with a search for lower electronic states. This is one step at one site of one model, and another mechanism can be lower. The energies have no vibrations, tunnelling or temperature.", "known_errors": "Against 10 measured activation energies of H₂'s reaction with dangling bonds and of the H's loss, with zero-point terms, HSE06 was 0.35 eV off on average (16% of their size). That missed our marks, but beat predicting no change between like cases. The others' mean misses were: HISS 0.36 eV (17%), r²SCAN 0.39 eV (18%). At the Si and Ge of a channel, its barriers counted from H₂ in the gas were on average 0.33 eV too low (21%), and its energies to free an H atom 0.48 eV too high (18%). Some of the measured barriers count from H₂ dissolved in the oxide, which could move that first error by 0.1 eV (6%) either way. Those are all in Si, SiGe, SiC or SiO₂, and no other material's, passivant's or step's energy was checked. In 162 cases drawn at random, a wider search from another seed found a top over 0.1 eV lower in r²SCAN for 11, by up to 1.05 eV (65% of its barrier). In 124 cases, VASP's r²SCAN barrier on the same structures differed by 0.01 eV on average (0.9%). A site alone was relaxed once from the clean stack's structure, with no search for lower forms. ", "notes": ["In HSE06 and r²SCAN the H that is given off ends bonded to Si101, and not as a free atom.", "In HSE06 and r²SCAN the program warned that an end may lie above its minimum, which would make the barrier from it too low."], "conventions": "The reaction energy is the end's less the start's. Each is this route's own local minimum, with the reactants or the products side by side, and their lowest form can lie well under it. Atoms keep their numbers in the clean stack, but for added ones and the site's own H, which follow those, and z runs across the layers. Each near atom is given in one periodic image, so a bond may cross the cell's edge. An IAO charge is an atom's charge in our DFT code's intrinsic atomic orbitals.", "bonds_in_HSE06": {"broken": ["H213–H214"], "formed": ["Si101–H214", "Ge102–H213"]}, "barrier_eV": {"HSE06": 1.24, "HISS": 1.35, "LC-ωPBE": 1.39, "r²SCAN": 1.27, "r²SCAN+rVV10": 1.26, "RPBE": 1.26}, "reverse_barrier_eV": {"HSE06": 0.48, "HISS": 0.54, "LC-ωPBE": 0.56, "r²SCAN": 0.52, "r²SCAN+rVV10": 0.51, "RPBE": 0.42}, "reaction_energy_eV": {"HSE06": 0.77, "HISS": 0.81, "LC-ωPBE": 0.83, "r²SCAN": 0.75, "r²SCAN+rVV10": 0.76, "RPBE": 0.84}, "eV over the neutral dangling bond alone and H₂ in the gas": {"start": {"HSE06": 0.06, "HISS": 0.04, "LC-ωPBE": 0.07, "r²SCAN": 0.0, "r²SCAN+rVV10": -0.1, "RPBE": 0.21}, "top": {"HSE06": 1.3, "HISS": 1.39, "LC-ωPBE": 1.46, "r²SCAN": 1.27, "r²SCAN+rVV10": 1.17, "RPBE": 1.47}, "end": {"HSE06": 0.82, "HISS": 0.85, "LC-ωPBE": 0.9, "r²SCAN": 0.75, "r²SCAN+rVV10": 0.66, "RPBE": 1.06}}, "eV over the neutral passivated site alone and a free H atom": {"start": {"HSE06": -1.21, "HISS": -1.15, "LC-ωPBE": -1.05, "r²SCAN": -1.36, "r²SCAN+rVV10": -1.43, "RPBE": -1.29}, "top": {"HSE06": 0.03, "HISS": 0.2, "LC-ωPBE": 0.34, "r²SCAN": -0.1, "r²SCAN+rVV10": -0.16, "RPBE": -0.03}, "end": {"HSE06": -0.44, "HISS": -0.34, "LC-ωPBE": -0.22, "r²SCAN": -0.62, "r²SCAN+rVV10": -0.67, "RPBE": -0.45}}, "reaction_energy_between_the_separated_parts_eV": {"HSE06": 1.27, "HISS": 1.19, "LC-ωPBE": 1.12, "r²SCAN": 1.36, "r²SCAN+rVV10": 1.33, "RPBE": 1.51}, "agreement_of_the_functionals": {"spread_of_the_barrier": "0.15 eV, or 12% of HSE06's barrier", "all_give_the_reaction_energy_one_sign": true}, "paths": {"HSE06": {"distance_along_it_angstrom": [0.0, 1.89, 3.74, 6.87, 8.77, 11.11, 13.66], "uncorrected_energy_eV": [0.0, 0.16, 0.24, 0.74, 1.24, 0.74, 0.77], "lengths_angstrom": {"Si101–H214": [6.02, 4.77, 4.03, 4.32, 3.78, 2.85, 1.64], "Ge102–H213": [3.89, 3.11, 3.12, 2.77, 1.81, 1.53, 1.54], "H213–H214": [0.74, 0.74, 0.75, 1.32, 2.17, 2.4, 3.62]}}, "r²SCAN": {"distance_along_it_angstrom": [0.0, 1.43, 3.64, 6.3, 7.96, 10.13, 12.53], "uncorrected_energy_eV": [0.0, 0.11, 0.24, 0.48, 1.27, 0.74, 0.75], "lengths_angstrom": {"Si101–H214": [6.04, 4.87, 4.08, 4.48, 3.6, 2.78, 1.63], "Ge102–H213": [3.9, 3.37, 3.14, 2.81, 1.98, 1.52, 1.53], "H213–H214": [0.74, 0.74, 0.75, 0.78, 2.12, 2.38, 3.58]}}}, "hydrogen's_vibrations_in_r²SCAN": {"moving_atoms_with_all_others_held": ["H213", "H214"], "harmonic_modes_per_cm": {"start": [153, 229, 282, 330, 375, 4412], "top": ["846i", 372, 487, 573, 846, 1965], "end": [568, 582, 646, 704, 1442, 2058], "H₂ in the gas": [4437]}, "zero_point_energy_to_add_eV": {"barrier": {"H": -0.095, "D": -0.067}, "top_over_H₂_in_the_gas": {"H": -0.01, "D": -0.01}, "reverse_barrier": {"H": -0.109, "D": -0.077}, "reaction_energy": {"H": 0.014, "D": 0.01}}}, "rates": {"about": "Estimates as (kT/h) exp(−barrier/kT), with any zero-point term above, and with no entropy or tunnelling. They are for atoms that already lie as at that end, so the supply of a reactant isn't in them. A barrier under 0.15 eV has none, nor has a path with no top between its ends, or an end that is held or that lies over a dip. The isotope ratio is from the harmonic partition functions of the modes above. An error of 0.1 eV is a factor of 18 at 125 °C, and of 6 at 400 °C.", "forward at 125 °C": {"log10_per_second": {"HSE06": -1.6, "HISS": -3.0, "LC-ωPBE": -3.5, "r²SCAN": -2.0, "r²SCAN+rVV10": -1.8, "RPBE": -1.8}, "spread_in_decades": 1.9, "rate_over_that_with_D_for_every_moving_H": 4.0}, "forward at 400 °C": {"log10_per_second": {"HSE06": 4.6, "HISS": 3.8, "LC-ωPBE": 3.5, "r²SCAN": 4.3, "r²SCAN+rVV10": 4.4, "RPBE": 4.4}, "spread_in_decades": 1.1, "rate_over_that_with_D_for_every_moving_H": 2.7}, "reverse at 125 °C": {"log10_per_second": {"HSE06": 8.2, "HISS": 7.5, "LC-ωPBE": 7.2, "r²SCAN": 7.7, "r²SCAN+rVV10": 7.8, "RPBE": 9.0}, "spread_in_decades": 1.8, "rate_over_that_with_D_for_every_moving_H": 2.4}, "reverse at 400 °C": {"log10_per_second": {"HSE06": 10.4, "HISS": 9.9, "LC-ωPBE": 9.8, "r²SCAN": 10.1, "r²SCAN+rVV10": 10.1, "RPBE": 10.8}, "spread_in_decades": 1.0, "rate_over_that_with_D_for_every_moving_H": 1.8}}, "electrons_in_HSE06": {"gap of Si₀.₇₅Ge₀.₂₅, eV": 1.01, "start": {"iao_charges": {"H213": -0.01, "H214": 0.01, "Ge102": -0.11}, "hirshfeld_spins": {"Ge102": 0.6}, "localised orbitals over the valence edge of Si₀.₇₅Ge₀.₂₅": [{"eV": -0.64, "spin": "up", "filling": 1.0, "largest_shares": {"Ge102": 0.25}}, {"eV": 1.0, "spin": "down", "filling": 0.0, "largest_shares": {"Ge102": 0.42, "Si94": 0.07}}]}, "top": {"iao_charges": {"H213": -0.06, "H214": -0.04, "Ge102": -0.03}, "hirshfeld_spins": {"H213": 0.23, "Ge91": 0.15, "Si105": 0.1, "Ge102": 0.07}, "localised orbitals over the valence edge of Si₀.₇₅Ge₀.₂₅": [{"eV": -0.34, "spin": "up", "filling": 1.0, "largest_shares": {"H213": 0.18, "Ge91": 0.12, "Si105": 0.09, "Ge102": 0.06}}, {"eV": 0.83, "spin": "down", "filling": 0.0, "largest_shares": {"H213": 0.22, "Ge91": 0.12, "Si105": 0.07, "Si99": 0.06}}]}, "end": {"iao_charges": {"H213": -0.05, "H214": -0.13, "Ge102": -0.03}, "hirshfeld_spins": {"Ge93": 0.18, "Si128": 0.16, "H214": 0.15, "Si101": 0.12}, "localised orbitals over the valence edge of Si₀.₇₅Ge₀.₂₅": [{"eV": -0.17, "spin": "up", "filling": 1.0, "largest_shares": {"Ge93": 0.16, "H214": 0.13, "Si128": 0.1, "Si101": 0.09}}, {"eV": 0.9, "spin": "down", "filling": 0.0, "largest_shares": {"H214": 0.16, "Ge93": 0.15, "Si128": 0.12, "Si101": 0.09}}]}}, "ends_in_HSE06": {"start": [{"atom": "H213", "bonds_angstrom": {"H214": 0.744}}, {"atom": "H214", "bonds_angstrom": {"H213": 0.744}}, {"atom": "Ge102", "bonds_angstrom": {"Si94": 2.4, "Si105": 2.409, "Ge91": 2.456}, "bond_angles_degrees": [106.6, 107.5, 117.8]}], "end": [{"atom": "H213", "bonds_angstrom": {"Ge102": 1.536}}, {"atom": "H214", "bonds_angstrom": {"Si101": 1.635}}, {"atom": "Ge102", "bonds_angstrom": {"H213": 1.536, "Si105": 2.399, "Si94": 2.403, "Ge91": 2.453}, "bond_angles_degrees": [105.1, 105.4, 105.6, 108.0, 115.4, 116.4]}]}, "near_atoms_in_HSE06_angstrom": {"start": {"H214": [0.32, 0.48, 3.38], "Ge102": [-0.72, 1.28, -0.92], "H213": [0.22, 0.2, 2.69], "O212": [-2.11, -1.92, -0.14], "O158": [1.42, 2.24, 1.2], "O155": [2.8, 0.09, 1.29], "Si105": [-1.74, 2.53, 0.86], "O178": [-0.74, -2.2, 2.15], "O195": [2.38, -2.19, 0.42], "Si94": [-2.16, 0.12, -2.45], "Si97": [2.55, -2.05, -1.24], "Si133": [2.91, 1.66, 1.32], "Ge91": [0.61, 2.85, -2.27], "O150": [-2.4, 1.83, 2.17], "Si101": [-3.34, -1.3, -1.06], "O209": [-0.7, 3.67, 1.39], "Si90": [3.37, -0.05, -2.34], "O143": [-2.94, 3.26, 0.07], "Si127": [-0.18, -2.56, 3.63], "O179": [-4.41, 0.26, 1.61], "O198": [1.41, -2.38, 3.88], "Si119": [-3.85, 1.31, 2.67], "Si98": [4.75, 1.35, -1.01], "Si128": [-4.99, -0.26, 0.19], "O205": [-0.99, -1.75, 4.76], "O174": [0.48, 2.28, 5.1], "O204": [-0.54, 0.31, 6.3], "Si142": [-1.37, -1.04, 6.16], "Si130": [-0.42, 1.9, 6.39]}, "top, those over 0.1 Å from the start": {"H214": [0.0, 0.0, 0.0], "Ge102": [-0.67, 1.1, -0.86], "H213": [0.63, 0.56, -2.0]}, "end, those over 0.1 Å from the start": {"H214": [-3.25, 0.38, -0.29], "H213": [0.36, 0.21, -0.51], "O212": [-2.08, -1.83, -0.08], "O155": [2.73, 0.06, 1.37], "Si94": [-2.1, 0.15, -2.53], "O150": [-2.48, 1.69, 2.06], "Si101": [-3.26, -1.11, -0.97], "O209": [-0.75, 3.58, 1.43], "O179": [-4.61, 0.14, 1.73], "Si128": [-5.08, -0.31, 0.25]}}, "other_routes_in_r²SCAN": ["Its top lies 0.11 eV over the given one's.", "Its top lies 0.11 eV over the given one's."], "run_times": ["r²SCAN relaxation in our DFT code (212 atoms): 55 s on 16 vCPUs (AMD EPYC).", "r²SCAN single point with a search for lower states in our DFT code, 5 runs (211 to 213 atoms): 92 to 304 s each on 16 vCPUs (AMD EPYC, Intel Xeon).", "sketches of the reaction's routes from a model of springs: 4 s on 2 vCPUs (AMD EPYC).", "searches for saddles and their ends with a learned potential, and not DFT (213 atoms): 24 s on one shared H100.", "r²SCAN single point in our DFT code, 3 runs (213 atoms): 51 to 159 s each on 16 vCPUs (AMD EPYC, Intel Xeon).", "r²SCAN relaxation of a reaction's end in our DFT code, 7 runs (211 to 213 atoms): 92 to 470 s each on 16 vCPUs (AMD EPYC, Intel Xeon).", "search of the reaction's routes with the learned potential PET-MAD (213 atoms): 1,091 s on 16 vCPUs (AMD EPYC).", "r²SCAN elastic band in our DFT code, 3 runs (213 atoms): 1,768 to 3,237 s each on 16 vCPUs (AMD EPYC, Intel Xeon).", "HSE06 relaxation in our DFT code (212 atoms): 258 s on 16 vCPUs (AMD EPYC).", "HSE06 single point with a search for lower states in our DFT code (212 atoms): 30 s on one H200.", "HSE06 relaxation of a reaction's end in our DFT code, 2 runs (213 atoms): 822 to 3,051 s each on 16 vCPUs (Intel Xeon).", "HSE06 elastic band in our DFT code (213 atoms): 310 s on one H100.", "HSE06 single point with a search for lower states in our DFT code, 4 runs (211 to 213 atoms): 30 to 37 s each on one H100.", "HSE06 relaxation of a reaction's end in our DFT code (211 atoms): 19 s on one H100.", "HISS single point with a search for lower states in our DFT code, 4 runs (211 to 213 atoms): 45 to 49 s each on one H100.", "HISS single point with a search for lower states in our DFT code (212 atoms): 56 s on one H200.", "RPBE single point with a search for lower states in our DFT code, 5 runs (211 to 213 atoms): 79 to 151 s each on 16 vCPUs (AMD EPYC).", "r²SCAN+rVV10 single point with a search for lower states in our DFT code, 5 runs (211 to 213 atoms): 133 to 491 s each on 16 vCPUs (AMD EPYC, Intel Xeon).", "LC-ωPBE single point with a search for lower states in our DFT code, 5 runs (211 to 213 atoms): 63 to 80 s each on one H100.", "r²SCAN displacements of hydrogen in our DFT code, 3 runs (213 atoms): 388 to 674 s each on 16 vCPUs (AMD EPYC, Intel Xeon)."]}